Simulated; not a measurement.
{"formula": "Ti2Sn(PO4)3", "space_group": "R-3c", "property": "Mössbauer parameters", "of": {"nucleus": "119Sn"}, "method": {"name": "r²SCAN", "program": "dft", "known_error": "In our tests its isomer shifts missed 27 measured ones by 0.12 mm/s on average, and its splittings were typically a quarter off, and too large for tin(II)."}, "notes": ["The parameters are for atoms at rest. Velocities are for the γ ray of 23.87 keV. They are calculated without the U, on the structure and in the magnetic order that r²SCAN+U gave. The splitting has the sign of eQVzz, for the excited level's tabulated quadrupole moment Q of −132 mb (Stone, IAEA, INDC(NDS)-0833, 2021).", "The hyperfine field rests on the calculated magnetic order, leaves out its orbital and dipolar parts, and isn't given as a value. At Sb in Pd₂MnSb it was 15% too large (Phys. Rev. C 13, OSTI 7362589).", "The isomer shift is against CaSnO₃ or SnO₂, from the density at the nucleus by a straight line that is fitted to the measured shifts of 27 sites. How well it ranks similar crystals hasn't been tested.", "Spin–orbit coupling is left out, which can move the gradients at and beside Sn. In our tests it moved some heavy elements' by next to nothing, and Bi's in Bi₂Se₃ by over half.", "The gradients are those of the magnetic state, whose order, uneven filling of the orbitals or slight distortion can give a site a gradient or an asymmetry that the structure's symmetry forbids.", "The remaining notes are on the crystal's structure and ground state.", "r²SCAN+U can choose the wrong magnetic order, or give one to a crystal that really has none.", "A U can give moments to a compound with one d electron that really has none, as it does the metal SrVO₃, and VO₂, whose ions really pair."], "caution": "The crystal's structure or ground state is in some doubt; see the notes after the results.", "structure": {"cell": {"a": 8.596, "c": 22.45}, "sites": [["Ti", "12c", 0, 0, 0.149], ["Sn", "6b", 0, 0, 0], ["P", "18e", 0.2893, 0, 0.25], ["O", "36f", 0.0237, 0.2028, 0.1938], ["O", "36f", 0.0245, 0.19, 0.9112]], "relaxed_in": "r²SCAN+U (U = 1.4 eV on Ti)", "starting_structure": "a calculated one from the Materials Project"}, "values": {"sites": {"Sn": {"isomer_shift_mm_per_s": 4.52, "quadrupole_splitting_mm_per_s": 0.76, "Vzz_1e21_V_per_m2": -9.13, "asymmetry": 0, "Vzz_axis": "along c", "contact_hyperfine_field_T": null}}}, "ground_state": {"method": "r²SCAN+U", "program": "dft", "energy_above_hull_meV_per_atom": 24, "magnetic_order": "ferromagnetic", "kind_of_order_is_decided_in_this_method": false}, "notes_on_the_results": {"notes": ["At Sn the calculation gives a contact hyperfine field of −1.1 T, counted as positive along the crystal's net spin moment.", "By Löwdin's projections, Sn's valence shell holds 1.95 s and 0.92 p electrons, of which the p orbital along the axis of Vzz holds 0.38 electrons, and the two across it 0.27 each on average. These counts move charge from anions to cations, so they compare only between sites with like neighbours, and to about 0.03 electron. In our tests an imbalance of under 0.2 electron followed the gradient poorly. In a few test crystals an s electron was worth about +3.6 mm/s of shift, and a p electron −0.4.", "The remaining notes are on the crystal's structure and ground state.", "The magnetic order is undecided, since the lowest states are too close to rank with confidence.", "The electrons with a U may settle in several states, and this is the lowest that a search found in this cell."]}, "run_times": {"this_property": ["r²SCAN single point (36 atoms, 25 k-points, spin-polarised): 38 s on 4 vCPUs (AMD EPYC).", "r²SCAN single point, 2 runs (36 atoms, 108 k-points, spin-polarised): 42 to 44 s each on 16 vCPUs (AMD EPYC).", "r²SCAN single point with electric field gradients (36 atoms, 108 k-points, spin-polarised): 29 s on 16 vCPUs (AMD EPYC).", "Together these used 33 vCPU-minutes."]}}